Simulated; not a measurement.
{"material": "amorphous Si₅₄Mg₂₇B₁₀Ca₉ oxynitride with 23% N", "nominal_atomic_percent": {"B": 4.12, "Ca": 3.71, "Mg": 11.13, "N": 13.52, "O": 45.26, "Si": 22.26}, "how_its_cells_were_made": "The learned potential PET-MAD-S 1.6 cooled 6 melts of about 102 atoms (starting temperature 3800 to 4300 K) at 100 to 120 K/ps, with its pressure corrected to DFT's, to 45% of their starting temperature, and then to 300 K in a few ps. VASP, in r²SCAN+rVV10 without spin, then relaxed each glass's atoms and volume at 0 K. Springs kept the hot anions from pairing. So fast a quench leaves more disorder than a real glass has, and the composition may really crystallise or unmix.", "cell": "Number 1 of 6. One cell's values scatter about the glass's.", "atoms_in_the_cell": {"B": 4, "Ca": 4, "Mg": 11, "N": 14, "O": 46, "Si": 23}, "structure": {"method": "A learned potential's quench, last relaxed in r²SCAN+rVV10 by our DFT code.", "cubic_cell_side_angstrom": 10.748, "positions_angstrom": {"B": [[6.17, 3.63, 2.68], [3.4, 9.61, 0.85], [6.19, 1.18, 3.18], [8.87, 1.84, 7.92]], "Ca": [[2.25, 7.81, 3.2], [7.87, 5.45, 4.47], [0.09, 3.31, 9.57], [4.67, 10.13, 9.14]], "Mg": [[5.13, 7.5, 4.75], [4.32, 5.12, 2.51], [2.53, 0.85, 6.35], [5.81, 5.12, 0.08], [9.23, 2.57, 2.77], [7.34, 2.13, 5.38], [4.74, 6.51, 8.07], [6.71, 3.5, 8.11], [9.74, 8.13, 10.63], [2.91, 1.56, 10.21], [0.64, 10.15, 10.71]], "N": [[2.63, 4.23, 3.12], [5.13, 1.0, 2.27], [7.06, 8.28, 4.76], [4.78, 4.05, 7.83], [9.38, 6.07, 0.35], [2.83, 1.06, 4.18], [7.46, 1.41, 0.69], [0.27, 1.49, 2.73], [0.52, 0.55, 5.49], [1.08, 3.03, 5.13], [0.41, 6.59, 7.34], [5.66, 3.53, 1.36], [2.77, 7.28, 7.61], [0.72, 3.67, 1.01]], "O": [[3.47, 10.02, 7.21], [2.83, 1.94, 8.05], [9.02, 1.39, 9.19], [10.01, 2.48, 7.36], [0.58, 8.55, 9.41], [0.14, 8.7, 1.45], [9.23, 7.17, 2.89], [7.06, 10.06, 9.63], [3.85, 3.75, 5.37], [9.01, 4.56, 2.7], [8.2, 7.5, 9.33], [1.55, 6.13, 9.71], [6.77, 0.26, 4.06], [6.61, 3.88, 5.98], [6.76, 2.47, 3.37], [9.45, 9.21, 5.8], [7.57, 9.12, 7.35], [8.51, 6.78, 6.46], [2.79, 10.19, 10.53], [2.04, 5.69, 5.22], [7.65, 1.89, 7.33], [4.28, 5.89, 9.84], [2.8, 5.55, 1.11], [0.36, 8.87, 3.96], [4.89, 1.47, 10.26], [9.33, 5.17, 8.52], [2.78, 3.76, 9.78], [1.23, 8.95, 6.4], [5.64, 8.09, 8.69], [0.58, 5.97, 2.37], [2.11, 4.49, 7.47], [6.27, 9.05, 2.32], [3.44, 8.33, 5.12], [0.87, 1.37, 10.62], [9.82, 4.68, 5.97], [4.47, 7.15, 2.86], [7.14, 4.91, 9.5], [6.02, 4.75, 3.44], [2.73, 1.72, 1.5], [6.24, 6.74, 0.97], [8.76, 9.69, 3.01], [4.36, 8.65, 0.61], [3.08, 9.93, 2.16], [9.12, 2.54, 4.79], [5.14, 6.07, 6.1], [9.37, 10.09, 10.66]], "Si": [[1.15, 1.44, 4.2], [2.86, 5.36, 10.26], [3.47, 0.79, 2.67], [7.12, 8.64, 8.81], [8.2, 0.39, 10.34], [9.7, 5.84, 7.08], [1.58, 4.73, 1.96], [0.19, 9.69, 5.42], [3.25, 3.49, 8.17], [8.13, 8.36, 6.05], [7.23, 9.45, 3.55], [1.89, 5.96, 6.79], [2.83, 8.7, 6.55], [9.98, 8.65, 2.78], [9.7, 5.82, 1.97], [8.43, 5.86, 9.76], [1.26, 7.35, 8.65], [1.07, 2.07, 1.38], [10.26, 3.06, 5.79], [2.37, 4.09, 4.72], [5.38, 7.85, 1.67], [5.09, 4.44, 6.19], [5.82, 1.85, 0.81]]}}, "density": {"method": "The volume that VASP's r²SCAN+rVV10 gave after the learned potential's quench.", "known_error": "It was 4% from the measured density (root mean square) in 45 oxide glasses and dense films.", "g_per_cm3": 2.74}, "thermal_conductivity": {"method": "Calculated by the harmonic theory of Allen and Feldman, in r²SCAN+rVV10 without spin, by our plane-wave PAW DFT code. That relaxed the cell's atoms again at its volume, to 0.003 eV/Å, and found its force constants by perturbation theory, at 500 eV and Γ. They were interpolated to 4×4×4 wavevectors, with the long-ranged forces of the Born charges. A mode's diffusivity sums its couplings to the others by the heat flux, and we gave that sum's delta function a Gaussian's standard deviation of 1.5 meV, which is four spacings of the lower half of the modes. The modes have Bose–Einstein statistics, and the structure is frozen at every temperature. Anharmonicity, the long free paths of sound waves, any electrons' heat and a film's interfaces are left out.", "known_error": "It usually reads low, and it failed its check on films. For about 55 bulk oxide glasses at room temperature, it gave a median 0.8 of the measured value, and 0.65 to 1.1 for eight in ten. About a quarter of those were measured as diffusivities, which we multiplied by our own heat capacities. For 19 oxide and nitride films the median was 0.8 too, but that range was 0.5 to 1.6, and it predicted the changes between one laboratory's films no better than assuming none. In–Zn and In–Ga–Zn oxides read 0.45 to 0.75, and no oxide of Hf or Zr could be checked. Other temperatures are nearly unchecked, and the cold values can be much lower still, as Si₃N₄'s was at 100 K.", "at_300_k_w_per_m_k": 0.989, "along_x_y_and_z_at_300_k_w_per_m_k": [0.957, 0.963, 1.05], "by_temperature_w_per_m_k": {"100 K": 0.458, "150 K": 0.669, "200 K": 0.815, "250 K": 0.916, "300 K": 0.989, "400 K": 1.08, "500 K": 1.14, "600 K": 1.18}}, "dielectric_response": {"method": "Perturbation theory in r²SCAN+rVV10 by our DFT code, on a shifted 2×2×2 mesh, with the ions' part from the harmonic modes at Γ. One soft mode can dominate that part in a cell.", "known_error": "These weren't themselves checked against measurements. In 356 oxide cells both constants were a median 2% above those of a method in VASP, whose static constant erred by about 25% against measured oxides. That one was 1.6 to 1.8 times too high for five of nine films with much La or Zr, and only 0.4 to 0.6 of the four highest measured constants, those of Nb₂O₅, SrTa₂O₆, LaLuO₃ and a bismuth borate.", "electronic_dielectric_constant": 2.85, "static_dielectric_constant": 8.42, "mean_born_charges_e": {"B": 2.04, "Ca": 2.46, "Mg": 2.04, "N": -2.09, "O": -1.8, "Si": 3.12}}, "run_times": ["r²SCAN+rVV10 relaxation, perturbation theory with a field and Allen–Feldman sums in our DFT code (102 atoms): 398 s on 16 vCPUs (AMD EPYC)."]}